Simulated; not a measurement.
{"material": "amorphous Ta₈₄Te₁₆ oxide", "family": "optical oxide films and glasses", "design": {"base": "Ta", "second": "Te", "second_percent": 16, "third": null, "third_percent": 0, "fourth": null, "fourth_percent": 0}, "nominal_atomic_percent": {"O": 70.76, "Ta": 24.56, "Te": 4.68}, "method": "One cell of this glass, which learned potentials quenched from the melt and DFT then relaxed. One cell's values scatter about the glass's. Springs kept the hot anions from pairing. So fast a quench leaves more disorder than a real glass has, and the composition may really crystallise or unmix. VASP then calculated the cells in r²SCAN+rVV10 at one k-point, without spin. A cell counts as relaxed if no force is over 0.15 eV/Å. A learned potential proposes how the ions follow a strain or a field, and directions in which it slides are pinned. That can leave one cell's modulus a fifth too high. The moduli are Voigt's averages, an upper bound. Neighbours are counted within 1.32 times the cation's usual distance to its three nearest anions, and their means are over the cations. The mean bond length averages each kind of bond's median. The formation energy is from the elements' crystals and molecules, whose runs had their own cutoff and k-meshes, with no correction. The electrons' responses are plain r²SCAN's. The spectrum is of independent electrons on a finer mesh, with the empty bands raised by HSE06's shift. Tauc's line is fitted where α is 30,000 to 200,000 per cm, and no gap is given where it ends well below the cells' lowest transitions. The index is at 633 nm, from ε∞ in a finite field, with that spectrum's dispersion.", "check_against_measurements": {"summary": "Against measurements on dense films and bulk glasses of oxides and oxynitrides, this method's mean error, and its root-mean-square error in a change, were: density 1% low and 5% (45 cases); Young's modulus 18% low and 21% (29 cases); index 1% high and 3% (34 cases); dielectric constant κ 3% low and 37% (76 cases); Tauc gap 13% low and 23% (31 cases, and 1 with no value). Over amorphous materials of all sorts, they were 1% high and 2% for 50 bond lengths, and 1% high and 13% for 53 coordination numbers. No formation energy or thermal conductivity was compared.", "properties": {"density": {"bar": "met", "least_change_taken_as_resolved": "12%"}, "Young's modulus": {"bar": "missed, with an error in a change of 21% (23% among films), against a bar of 11% and 64% for predicting no change", "least_change_taken_as_resolved": "26%"}, "refractive index": {"bar": "missed, with an error in a change of 4.1% among films, against a bar of 3.5% and 19% for predicting no change", "least_change_taken_as_resolved": "7%"}, "dielectric constant κ": {"bar": "missed, with an error in a change of 37% (45% among films), against a bar of 15% and 90% for predicting no change", "least_change_taken_as_resolved": "57%"}, "Tauc gap": {"bar": "missed, with an error in a change of 23%, against a bar of 9% and 39% for predicting no change", "least_change_taken_as_resolved": "26%"}, "mean bond length": {"bar": "missed, with an error in a change of 2.7% among films, against a bar of 2% and 22% for predicting no change", "least_change_taken_as_resolved": "4%"}, "mean coordination number": {"bar": "missed, with an error in a change of 13% (15% among films), against a bar of 10% and 69% for predicting no change", "least_change_taken_as_resolved": "17%"}}}, "atoms_in_the_cell": {"O": 70, "Ta": 24, "Te": 5}, "density_g_per_cm3": 7.031, "youngs_modulus_gpa": 89.001, "mean_coordination": 5.241, "mean_bond_length_angstrom": 1.95, "formation_energy_ev_per_atom": -2.743, "static_dielectric_constant": 18.532, "refractive_index": 2.105, "tauc_gap_ev": 4.284, "bulk_modulus_gpa": 68.672, "shear_modulus_gpa": 34.658, "electronic_dielectric_constant": 4.237, "hse06_gap_between_levels_at_gamma_ev": 4.594, "failures": [], "structure_from_the_learned_potential": {"cubic_cell_side_angstrom": 11.309, "positions_angstrom": {"O": [[10.532, 4.31, 4.117], [6.727, 5.776, 8.933], [10.307, 6.872, 10.018], [10.634, 8.412, 0.585], [0.866, 9.68, 3.768], [1.266, 0.869, 0.034], [3.47, 7.095, 2.839], [7.814, 10.95, 5.085], [0.115, 6.091, 6.44], [2.974, 1.45, 9.165], [5.512, 1.088, 7.946], [8.755, 5.889, 4.709], [1.037, 6.209, 0.655], [2.68, 5.999, 6.497], [0.874, 9.511, 9.988], [1.609, 8.815, 6.368], [3.095, 3.993, 0.216], [4.17, 7.941, 7.981], [10.753, 10.866, 1.602], [5.183, 3.185, 9.607], [1.183, 4.795, 9.638], [5.585, 3.826, 7.009], [9.25, 9.17, 3.094], [9.769, 11.044, 10.241], [1.662, 8.674, 1.278], [6.31, 1.625, 5.529], [0.883, 7.123, 8.497], [8.639, 7.276, 7.754], [3.709, 2.262, 6.207], [7.277, 8.498, 4.911], [1.47, 5.817, 4.161], [4.84, 1.286, 0.911], [4.572, 2.154, 3.489], [8.596, 4.096, 2.242], [3.29, 10.369, 10.77], [11.308, 1.382, 3.711], [3.062, 4.101, 8.109], [4.58, 8.33, 0.51], [9.579, 1.997, 8.789], [10.093, 7.86, 5.541], [7.994, 1.794, 0.151], [10.12, 1.862, 1.251], [0.496, 3.648, 7.177], [8.752, 1.991, 4.027], [9.528, 4.776, 8.433], [6.7, 8.6, 2.106], [8.747, 3.577, 6.128], [4.071, 7.842, 5.33], [2.646, 7.526, 10.274], [5.745, 9.012, 9.801], [10.662, 3.96, 0.008], [3.356, 10.448, 5.042], [7.613, 10.274, 0.11], [6.51, 6.304, 6.274], [8.207, 11.285, 2.374], [3.047, 10.097, 8.316], [7.784, 7.419, 10.846], [5.94, 3.871, 1.06], [8.255, 4.756, 10.723], [0.532, 0.407, 8.475], [6.687, 3.94, 4.31], [5.758, 10.887, 3.104], [8.092, 11.155, 7.805], [10.107, 1.213, 6.431], [1.168, 3.123, 1.687], [2.201, 0.468, 2.757], [4.217, 4.744, 4.583], [10.413, 9.598, 7.68], [5.448, 9.999, 6.589], [10.912, 7.17, 3.009]], "Ta": [[10.99, 8.96, 2.316], [7.449, 9.752, 3.421], [3.211, 6.267, 4.653], [3.692, 9.197, 6.604], [1.192, 4.47, 0.178], [6.599, 0.159, 6.716], [8.149, 7.217, 5.919], [9.966, 3.267, 7.481], [4.716, 3.064, 0.1], [5.101, 3.062, 5.124], [0.685, 7.749, 10.629], [3.844, 8.852, 9.731], [0.646, 1.366, 1.829], [8.933, 3.458, 0.546], [8.542, 3.878, 4.192], [1.858, 11.266, 9.801], [0.065, 8.116, 7.052], [9.053, 0.244, 0.676], [9.952, 0.079, 8.427], [6.654, 8.713, 0.149], [8.644, 6.21, 9.498], [1.495, 5.176, 7.78], [10.927, 6.062, 4.519], [4.12, 2.465, 8.103]], "Te": [[5.384, 5.646, 7.675], [9.739, 0.528, 4.683], [1.727, 11.224, 4.521], [5.981, 1.351, 2.474], [3.42, 8.781, 1.998]]}}, "structure_relaxed_by_dft": {"cubic_cell_side_angstrom": 11.295, "positions_angstrom": {"O": [[10.523, 4.299, 4.127], [6.747, 5.719, 8.873], [10.294, 6.877, 9.991], [10.63, 8.43, 0.574], [0.896, 9.665, 3.778], [1.257, 0.862, 0.049], [3.478, 7.098, 2.807], [7.803, 10.931, 5.07], [0.105, 6.082, 6.434], [2.994, 1.471, 9.201], [5.508, 1.076, 7.941], [8.719, 5.886, 4.683], [1.024, 6.223, 0.664], [2.679, 5.982, 6.468], [0.91, 9.493, 9.968], [1.602, 8.807, 6.362], [3.105, 4.016, 0.22], [4.143, 7.923, 7.981], [10.736, 10.859, 1.622], [5.207, 3.215, 9.58], [1.17, 4.776, 9.629], [5.568, 3.821, 6.986], [9.244, 9.187, 3.105], [9.765, 11.013, 10.229], [1.674, 8.679, 1.317], [6.28, 1.601, 5.515], [0.901, 7.109, 8.481], [8.62, 7.279, 7.748], [3.693, 2.247, 6.208], [7.24, 8.493, 4.911], [1.456, 5.879, 4.145], [4.83, 1.277, 0.889], [4.555, 2.125, 3.464], [8.58, 4.095, 2.246], [3.31, 10.372, 10.774], [11.26, 1.385, 3.705], [3.065, 4.107, 8.111], [4.568, 8.316, 0.521], [9.589, 2.012, 8.811], [10.07, 7.847, 5.525], [7.975, 1.771, 0.143], [10.112, 1.86, 1.224], [0.519, 3.625, 7.147], [8.739, 1.983, 4.037], [9.556, 4.777, 8.413], [6.685, 8.563, 2.107], [8.723, 3.584, 6.131], [4.051, 7.849, 5.307], [2.649, 7.488, 10.288], [5.739, 8.975, 9.779], [10.646, 3.983, 0.042], [3.357, 10.463, 5.056], [7.611, 10.234, 0.12], [6.477, 6.287, 6.253], [8.182, 11.284, 2.378], [3.046, 10.103, 8.308], [7.769, 7.374, 10.822], [5.965, 3.837, 1.051], [8.242, 4.73, 10.686], [0.555, 0.425, 8.458], [6.666, 3.918, 4.308], [5.741, 10.869, 3.078], [8.103, 11.163, 7.786], [10.108, 1.237, 6.426], [1.18, 3.13, 1.701], [2.199, 0.481, 2.792], [4.189, 4.715, 4.552], [10.403, 9.601, 7.666], [5.451, 9.958, 6.595], [10.852, 7.168, 2.981]], "Ta": [[11.0, 8.963, 2.316], [7.435, 9.734, 3.41], [3.215, 6.27, 4.627], [3.674, 9.189, 6.613], [1.193, 4.476, 0.193], [6.591, 0.143, 6.704], [8.121, 7.212, 5.909], [9.974, 3.25, 7.46], [4.715, 3.063, 0.081], [5.076, 3.044, 5.095], [0.675, 7.726, 10.615], [3.83, 8.831, 9.744], [0.645, 1.374, 1.846], [8.908, 3.442, 0.548], [8.528, 3.879, 4.195], [1.868, 11.261, 9.796], [0.054, 8.104, 7.049], [9.041, 0.234, 0.677], [9.952, 0.094, 8.424], [6.645, 8.673, 0.149], [8.634, 6.187, 9.469], [1.491, 5.164, 7.767], [10.895, 6.069, 4.508], [4.135, 2.465, 8.097]], "Te": [[5.373, 5.628, 7.659], [9.717, 0.528, 4.69], [1.725, 11.215, 4.541], [5.962, 1.343, 2.446], [3.434, 8.796, 2.014]]}}, "run_times": ["melt and quench on the learned potential PET-MAD-S 1.6 (with VASP's single points, to correct its pressure), 6 runs (96 to 99 atoms): 3,482 to 4,492 s each on 4 vCPUs (Intel Xeon).", "r²SCAN+rVV10 relaxation in VASP, 6 runs (96 to 99 atoms): 386 to 2,611 s each on 16 vCPUs (AMD EPYC, Intel Xeon).", "r²SCAN response to a field in VASP, 4 runs (96 to 99 atoms): 2,263 to 3,132 s each on 16 vCPUs (AMD EPYC, Intel Xeon).", "r²SCAN+rVV10 force constants in VASP, 4 runs (96 to 99 atoms): 706 to 883 s each on 16 vCPUs (AMD EPYC).", "r²SCAN+rVV10 elastic constants in VASP, 6 runs (96 to 99 atoms): 774 to 1,881 s each on 16 vCPUs (AMD EPYC, Intel Xeon).", "HSE06 levels in VASP, 4 runs (96 to 99 atoms): 317 to 397 s each on 16 vCPUs (AMD EPYC, Intel Xeon).", "r²SCAN optical spectrum in VASP, 4 runs (96 to 99 atoms): 502 to 1,079 s each on 16 vCPUs (AMD EPYC, Intel Xeon)."]}